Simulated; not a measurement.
{"series": "Films of CaAg2Ge2 (space group I4/mmm) with diffuse faces", "what_changes": "the face and the current's direction", "about": "These values are gathered from the members' own records, and the series may have further members that aren't given here. A pair of members is compared in the methods that have both. The methods disagree on it if two put it in opposite orders, each by more than any stated margin, and it's otherwise too close to tell if one is within that margin. Signs are counted likewise. A percentage is null where the mean size is within the margin. Agreement between methods doesn't show that they're right.", "quantities": [{"quantity": "the resistivity at 10 nm and 295 K, in µΩ cm", "methods_and_checks": ["Plane-wave PAW DFT, on perfect crystals, each at its functional's own 0 K lattice. Each film or square line is a flawless single crystal at 295 K, with the bulk's bands, and with walls that are assumed to scatter every electron diffusely. Grain boundaries, liners, surface states and confinement are left out, so the narrowest widths only show that model's limit. It's solved in the relaxation-time approximation, in which each state takes the transport time of the nearest patch of the Fermi surface in the bulk's full Boltzmann solution for scattering by phonons. A mean is over 192 evenly spread orientations, as for long grains in series. This model passed its lab check on elemental metals' films. With diffuse faces the main method differed from 16 measured rises in resistivity of thin single-crystal films, of 6 elemental metals and nearly all from one laboratory, by 39% on average (12 too low), where our limit for passing is 50%, and gave about half of the one magnet's. It differed from 12 less certain values by a factor of 1.5 on average. An earlier study of this model missed a stricter limit on more films. Lines are unchecked. No compound has a firm check. The indices count a conventional cell whose a, b and c are 4.32, 4.32 and 10.92 Å."], "members": [{"member": "(001), with the current along [100]", "r²SCAN": 22.8, "PBEsol": 21.9, "RPBE": 28.8, "r²SCAN with spin–orbit coupling": 22.8}, {"member": "(001), with the current at right angles to [100]", "r²SCAN": 22.8, "PBEsol": 21.9, "RPBE": 28.8, "r²SCAN with spin–orbit coupling": 22.8}, {"member": "(100), with the current along [010]", "r²SCAN": 20.7, "PBEsol": 19.9, "RPBE": 24.9, "r²SCAN with spin–orbit coupling": 20.8}, {"member": "(100), with the current at right angles to [010]", "r²SCAN": 13.1, "PBEsol": 12.1, "RPBE": 13.7, "r²SCAN with spin–orbit coupling": 13.1}, {"member": "(110), with the current along [1-10]", "r²SCAN": 23.9, "PBEsol": 22.4, "RPBE": 27.6, "r²SCAN with spin–orbit coupling": 24.0}, {"member": "(110), with the current at right angles to [1-10]", "r²SCAN": 14.3, "PBEsol": 13.2, "RPBE": 14.7, "r²SCAN with spin–orbit coupling": 14.3}, {"member": "(101), with the current along [010]", "r²SCAN": 22.4, "PBEsol": 21.4, "RPBE": 26.8, "r²SCAN with spin–orbit coupling": 22.4}, {"member": "(101), with the current at right angles to [010]", "r²SCAN": 14.9, "PBEsol": 13.8, "RPBE": 15.7, "r²SCAN with spin–orbit coupling": 14.9}, {"member": "(111), with the current along [1-10]", "r²SCAN": 23.6, "PBEsol": 22.1, "RPBE": 27.4, "r²SCAN with spin–orbit coupling": 23.7}, {"member": "(111), with the current at right angles to [1-10]", "r²SCAN": 14.0, "PBEsol": 13.0, "RPBE": 14.7, "r²SCAN with spin–orbit coupling": 14.1}], "agreement": {"margin": 0.2, "all methods": {"on_each_member's_sign": {"agree": 10, "disagree": 0}, "on_each_pair's_order": {"agree": 38, "disagree": 4, "too_close_to_tell": 3}}, "PBEsol against r²SCAN": {"on_each_member's_sign": {"agree": 10, "disagree": 0}, "on_each_pair's_order": {"agree": 41, "disagree": 0, "too_close_to_tell": 4}, "mean_difference": -1.08, "mean_absolute_difference_as_percent_of_the_mean_size": 5.6, "mean_absolute_difference_in_changes_between_members_as_percent_of_their_mean_size": 5.1}, "RPBE against r²SCAN": {"on_each_member's_sign": {"agree": 10, "disagree": 0}, "on_each_pair's_order": {"agree": 38, "disagree": 4, "too_close_to_tell": 3}, "mean_difference": 3.06, "mean_absolute_difference_as_percent_of_the_mean_size": 15.9, "mean_absolute_difference_in_changes_between_members_as_percent_of_their_mean_size": 50.4}, "r²SCAN with spin–orbit coupling against r²SCAN": {"on_each_member's_sign": {"agree": 10, "disagree": 0}, "on_each_pair's_order": {"agree": 43, "disagree": 0, "too_close_to_tell": 2}, "mean_difference": 0.04, "mean_absolute_difference_as_percent_of_the_mean_size": 0.2, "mean_absolute_difference_in_changes_between_members_as_percent_of_their_mean_size": 1.0}}}]}